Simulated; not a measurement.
{"formula": "Y7ScO12", "space_group": "C2/c", "property": "barrier to an ion's migration", "of": {"ion": "O", "charge": -2, "mechanism": "vacancy", "path": "the easiest that leads in all three directions"}, "method": {"name": "r²SCAN in a supercell, on paths from nudged elastic bands in the learned potential PET-MAD", "program": "The DFT code, with UPET 0.3.1 and ASE 3.30 for the paths", "known_error": "For doubly charged ions in crystals without moments we have compared only four barriers with measurements, which plain r²SCAN missed by 0.1 to 0.3 eV, three of them too low."}, "notes": ["The barrier is the least energy, above the lowest form of one isolated vacancy, at which the hops that were found join into one network in three directions. The energy to make the vacancy, its binding to other defects, and zero-point motion are left out.", "The supercell has 80 atoms and repeats every 10.5 Å, with the crystal's lattice held. The vacancy is made by removing O²⁻, against a uniform background charge, so no polaron goes with it.", "The potential's own figures come from structures that the learned potential PET-MAD relaxed and DFT didn't. The potential was trained on r²SCAN, and has no notion of charge.", "An element's sites are numbered in the order in which the structure lists them.", "The search follows a limited number of forms and hops, and can miss a lower path.", "Fixed settings of the search for hops, unless a run says otherwise: BFGS relaxes the defect's forms to 0.015 eV/Å or for 150 steps, whichever comes first. Each hop is first relaxed halfway along, in up to 5 of the roomiest ways past the atoms in between. Only hops that may bear on a barrier, and a few more, get a band, by one of those ways. Another way gets one only if its middle lies below that band's top, so a lower way can be missed. A band starts with 5 to 9 images between its ends, and has springs of 1 eV/Å² and the improved tangent. FIRE moves it to 0.3 eV/Å or for 25 steps, and then, with its top image climbing and looser limits for the others, to 0.04 eV/Å or for 80 steps. A band that passes a resting place is split there. A top image that hasn't settled is then moved on its own, by BFGS. A hop is given up if its ends relax to other places, if over 0.12 eV/Å is left on its top image, or if an atom jumps over 2.2 Å between images. In a larger cell BFGS relaxes each form and saddle to 0.01 eV/Å or for 110 steps, with a saddle kept from moving along its band. Any band still running 120 minutes into the search is stopped, and so is any relaxation at 180 minutes.", "Fixed settings of DFT's correction of a hop: it takes up to 10 quasi-Newton steps, which start from the potential's force constants and move no atom over 0.2 Å. They end once the next is predicted to change the energy by under 0.02 eV, or 0.06 after the last that is allowed, and that change is added. A saddle whose first forces reach 0.15 eV/Å (rms) is also tested by a step off it, if any step is left.", "The remaining notes are on the crystal's structure and ground state.", "The gap in r²SCAN is typically 20 to 30% too narrow, by our tests."], "caution": "Some of these results are doubtful; see the notes after them.", "structure": {"cell": {"a": 14.833, "b": 10.518, "c": 10.51, "beta": 134.84}, "sites": [["Y", "4a", 0, 0, 0], ["Y", "4e", 0, 0.2203, 0.25], ["Y", "4e", 0, 0.7117, 0.25], ["Y", "8f", 0.216, 0.2514, 0.7176], ["Y", "8f", 0.2461, 0.4981, 0.5302], ["Sc", "4b", 0, 0.5, 0], ["O", "8f", 0.0903, 0.3738, 0.4571], ["O", "8f", 0.1003, 0.1314, 0.7436], ["O", "8f", 0.1262, 0.364, 0.0338], ["O", "8f", 0.1314, 0.1403, 0.2296], ["O", "8f", 0.1356, 0.41, 0.7628], ["O", "8f", 0.1408, 0.1008, 0.5104]], "relaxed_in": "r²SCAN", "starting_structure": "an ordered model of a disordered alloy, made by putting other elements into a structure from the Materials Project or the Crystallography Open Database and relaxing it with the learned potential PET-OMat"}, "values": {"barrier_in_all_three_directions_eV": 1.1, "hops_calculated_in_DFT": [{"between": "O3 and O5", "length_Å": 2.99, "saddle_above_the_lowest_form_eV": 0.8}, {"between": "O3 and O2", "length_Å": 2.92, "saddle_above_the_lowest_form_eV": 0.8}, {"between": "O3 and O1", "length_Å": 2.82, "saddle_above_the_lowest_form_eV": 0.99}, {"between": "O1 and O1", "length_Å": 3.11, "direction": "in the ac plane", "saddle_above_the_lowest_form_eV": 1.0}, {"between": "O5 and O6", "length_Å": 3.09, "saddle_above_the_lowest_form_eV": 1.01}, {"between": "O5 and O2", "length_Å": 2.96, "saddle_above_the_lowest_form_eV": 1.01}, {"between": "O3 and O5", "length_Å": 2.82, "saddle_above_the_lowest_form_eV": 1.06}, {"between": "O1 and O5", "length_Å": 2.81, "saddle_above_the_lowest_form_eV": 1.1}, {"between": "O2 and O2", "length_Å": 3.07, "direction": "along a", "saddle_above_the_lowest_form_eV": 1.19}, {"between": "O6 and O4", "length_Å": 2.88, "saddle_above_the_lowest_form_eV": 1.27}], "energy_above_the_lowest_form_eV": {"O3": 0.0, "O1": 0.11, "O5": 0.15, "O6": 0.38, "O2": 0.42, "O4": 0.51}, "neighbours_of_the_moving_ion": {"at_the_limiting_saddle": "1 Sc at 1.98 Å and 1 Y at 2.13 Å", "nearest_other_atom_there": "O at 2.76 Å", "nearest_Sc_there_had_they_not_moved": "1.70 Å", "nearest_Sc_when_it_is_on_its_lattice_site": "1 at 2.18 Å"}, "by_the_learned_potential_alone": {"barrier_in_all_three_directions_without_size_correction_eV": 1.2, "energies_along_the_limiting_hop_without_size_correction_eV": [0.12, 0.48, 1.02, 1.2, 0.9, 0.42, 0.13], "limiting_hop_bows_by_Å": 0.2}}, "ground_state": {"method": "r²SCAN", "program": "dft", "energy_above_hull_meV_per_atom": 14, "magnetic_order": "none"}, "notes_on_the_results": {"notes": ["As the potential relaxes it in this supercell, without DFT, the vacancy is lowest at O3. It is 0.12 eV higher at O1, 0.13 eV higher at O5, 0.33 eV higher at O6 and 0.34 eV higher at O2.", "For 1 of the other saddles, DFT's energy is that of a structure which the potential relaxed and DFT didn't, since DFT's forces on it were already small.", "The barrier isn't corrected for the strain between the defect and its periodic copies, which is often worth 0.1 eV. The potential's correction, from a cell of 320 atoms (18.2 Å), wasn't applied, since its energies shift there against each other by up to 0.26 eV, which for an anion's vacancy may come from a change of its charge in the potential, and not from strain. By a sum over point charges, the charge's interaction with its copies makes the barrier too high by about 0.5 eV divided by the static permittivity, which wasn't calculated.", "On the potential's vacancy and saddle, r²SCAN found forces of 0.08 eV/Å (rms). Relaxing them in r²SCAN moved atoms by up to 0.04 Å. That took 1 step for the vacancy and 1 step for the saddle.", "Of 41 candidate hops, the potential has a finished band for 22. With no correction for the cell's size, it has the limiting hop's top at 1.20 eV. The lowest hops that this calculation left to the potential are one from O3 to O4, of 3.09 Å, with its top at 1.10 eV; one from O1 to O6, of 2.92 Å, at 1.21 eV; one from O1 to O5, of 3.29 Å along ⟨111⟩, at 1.36 eV. Those with no finished band include one from O6 to O4, of 2.91 Å, whose roughly relaxed middle lies at 1.76 eV.", "The easiest path, which crosses the crystal along [101], takes 1.01 eV, by a calculation that rests partly on structures which only the potential relaxed.", "In the supercell the potential has 1.13 eV for the saddle that limits its own easiest path, and on the same structures, with no atom moved, a second potential, PET-OMat, has 1.11 eV."]}, "run_times": {"this_property": ["The learned potential PET-MAD, relaxations and nudged elastic bands for a vacancy's hops, then single points of the smaller cell in PET-OMat (79 atoms, at least 22 paths, minima and saddles relaxed again with 319 atoms): 16 min on 16 vCPUs (AMD EPYC).", "The learned potential PET-MAD, finite-difference Hessian to precondition DFT's steps, 16 runs (79 atoms): 75 to 96 s each on 4 vCPUs (AMD EPYC), summing to 23 min.", "r²SCAN single point, 35 runs (79 atoms, 1 k-point, charged cell): 21 to 34 s each on 4 vCPUs (AMD EPYC), summing to 15 min.", "Together these used 6.9 vCPU-hours."]}}